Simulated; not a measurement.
{"formula": "SrC2O2N2", "space_group": "R3c", "property": "point defect", "of": {"defect": "interstitial N"}, "method": {"name": "r²SCAN supercell at one k-point, searched from several starting structures in PBEsol, corrected for its size, and set against HSE06's band edges", "program": "VASP 6.6.1, with our DFT code for the band edges and the permittivity, and pydefect 0.10.1 for the correction"}, "notes": ["Charges from +3 to −3 were calculated, in a supercell of 84 atoms whose images lie 10.8 Å apart. There, at one mean-value k-point, away from Γ, VASP relaxed 32 defect structures with PBEsol, and then, with r²SCAN, the best at each charge that the defect held. A relaxation stops, often at its first step in the second functional, once it is predicted to gain under 4 meV more in the first or 8 meV in the second, and that gain is counted. One that runs out of steps may have up to 50 meV left. The size correction (after Kumagai and Oba) uses a static permittivity of 8.8 to 8.9 by axis.", "Each charge's spin was chosen at a k-point that splits degenerate levels, and in PBEsol unless another came close there, so a higher one may be the true one. Only its likeliest places were calculated, so a lower one may have been missed. Only the nearest neighbours are listed, so longer bonds may be left out.", "The remaining notes are on the crystal's structure and ground state.", "The gap in r²SCAN is typically 20 to 30% too narrow, by our tests."], "caution": "Some of these results are doubtful; see the notes after them.", "values": {"stable_charges": null, "transition_levels": null, "formation_energy_with_fermi_level_at_valence_band_top_eV": null, "formation_energy_with_fermi_level_in_mid_gap_eV": null}, "structure": {"cell": {"a": 11.914, "c": 12.56}, "sites": [["Sr", "18b", 0.0049, 0.3573, 0], ["C", "18b", 0.1204, 0.022, 0.1416], ["C", "18b", 0.1263, 0.0423, 0.8811], ["O", "18b", 0.141, 0.4278, 0.8132], ["O", "18b", 0.1704, 0.4175, 0.5421], ["N", "18b", 0.023, 0.1247, 0.6405], ["N", "18b", 0.0442, 0.1306, 0.3827]], "relaxed_in": "r²SCAN", "starting_structure": "a measured one from the Crystallography Open Database"}, "ground_state": {"method": "r²SCAN", "program": "our DFT code", "energy_above_hull_meV_per_atom": 0, "magnetic_order": "none"}, "notes_on_the_results": {"notes": ["The band edges are HSE06's, by our DFT code, 5.4 eV apart. Aligned by the mean electrostatic potential, HSE06's valence-band top lies 0.54 eV below r²SCAN's, and its conduction-band bottom 0.39 eV above r²SCAN's, whose gap is 4.45 eV with the supercell's settings. Unless it is said below, a deep level stays put while those edges move, so its depth changes by that edge's shift.", "The defect's levels aren't settled, since at a charge of +3 and −3 the whole cell rearranged. Started from the same rearrangement, the perfect supercell gains nothing that matters in PBEsol, so the rearrangement is the defect's own, and reaches too far for this cell.", "The study goes on without counting those runs of the defect, so none of the numbers below is settled. As the Fermi level rises through the gap, the defect's charge goes from +2 to +1, then 0, then −1. (+2/+1) lies 0.04 eV above the valence-band top and 5.34 eV below the conduction-band bottom. (+1/0) isn't settled: it comes out 0.64 eV above the valence-band top and 4.74 eV below the conduction-band bottom, but would move towards the trapped hole's level by as much as that one is too deep. The crossing (+1/−1) doesn't depend on that, and lies 1.81 eV above the valence-band top. (0/−1) lies 2.98 eV above the valence-band top and 2.40 eV below the conduction-band bottom: its hole traps itself on and around one O (one with 3 Sr neighbours). That comes from the closed shell's own orbital, counted from the band edge, which avoids the self-interaction that spreads such a carrier. This level moves with that edge, so HSE06's shift is no part of its depth.", "At a charge of −1, it has 1 C at 1.33 Å and 1 O at 1.43 Å, and one O atom has moved 1.4 Å away from it. At a charge of +1, it has 1 N at 1.23 Å, and one O atom has moved 0.8 Å away from it. At a charge of +2, with one unpaired electron and 52% of the atoms' spin on one N, it has 1 N at 1.20 Å, and one O atom has moved 0.8 Å away from it. At a charge of 0 the defect has the trapped hole. 39% of its orbital is on one O, with 35% in all on two N nearby. The O's 3 bonds to Sr, of 2.42 to 2.73 Å, lengthen by between 0.13 and 0.33 Å. The O moves 0.24 Å relative to those neighbours.", "Formation energy, not settled: 2.33 eV with the Fermi level in mid-gap (1.66 eV at the valence-band top and −0.06 eV at the conduction-band bottom), with a chemical potential, counted from the element at 0 K, of −0.04 eV for N, in equilibrium with elemental C, solid SrCN₂ from the Materials Project and solid SrCO₃ from the Materials Project. By these energies the crystal can't form from N₂ and O₂ at 1000 K and 1 bar (−1.03 eV for N and −1.10 eV for O), so the growth that needs the least of those gases is taken, whether or not it is the best. Where the energy is below zero, the defect would form until it had moved the Fermi level.", "At a charge of 0 the defect can capture an electron from the conduction-band bottom, which frees 2.40 eV. Its luminescence isn't settled, since its levels aren't, so these numbers are only for information. The atoms then move, by 3.7 amu^½ Å in mass-weighted distance, and give 1.11 eV to phonons, so the emission peaks at 1.28 eV. Of that relaxation, 0.44 eV is the correction for the cell's size, mostly for the ions' polarisation beyond it. The motion and its forces are only those within the cell. By the forces that set off that motion, the phonons' mean energy is 117 meV, and so the Huang–Rhys factor is 9.5. That makes the band 0.85 eV wide at half its height in the cold, and 0.86 eV at 300 K. The two states' parabolas cross 0.37 eV up, which is the classical barrier to capture without light. Any error in HSE06's gap passes into these energies.", "At a charge of +3 and −3 at least one starting structure didn't settle, or rearranged the whole cell, and is left out. That near the valence-band top, and at so high a charge, (+2/+1) may not lie in the gap at all, given the error of the correction for the cell's size.", "These further numbers aren't settled. States at a charge of +3 and −3 aren't counted, since the whole cell rearranged. If they are counted, then by r²SCAN's own states, at +3, +2, +1, 0, −1, −2 and −3, without the trapped one, (+3/+1) lies 1.02 eV above the valence-band top, and (−1/−3) lies 0.03 eV below the conduction-band bottom."], "on_the_method": {"known_error": "This sort of defect wasn't checked systematically, but donors' levels deeper than 0.1 eV were 0.4 eV from measured ones on average, and anion vacancies' 0.6 eV; formation energies were 0.5 eV off for Schottky and Frenkel pairs, nearly all in halides, and a like calculation of neutral oxygen vacancies was 0.8 eV off."}}, "run_times": {"this_property": ["Our DFT code, r²SCAN single point (42 atoms, 3×3×3 k-mesh): 23 s on 4 vCPUs (Intel Xeon 6975P-C).", "Our DFT code, HSE06 single point with band energies (42 atoms, 3×3×3 k-mesh, bands at 1 k-point): 2.4 min on 16 vCPUs (AMD EPYC).", "Our DFT code, r²SCAN single point with band energies (42 atoms, 54 k-points, bands at 4 k-points): 15 s on 16 vCPUs (AMD EPYC).", "Our DFT code, r²SCAN DFPT Γ-point phonons, permittivity and Born charges with their ground state (42 atoms, 3×3×3 k-mesh, further k-points of its own for the field's response): 3.0 min on 16 vCPUs (AMD EPYC).", "pydefect, finite-size charge corrections, 44 runs: 2 to 3 s each on 4 vCPUs, summing to 1.7 min.", "Its runs, timed or not, include those on the perfect crystal, and any on an element, but not those behind its hull of competing phases."]}}